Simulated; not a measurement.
{"formula": "Ba3PdGa3", "space_group": "Cmcm", "property": "electric field gradients and quadrupole couplings", "method": {"name": "r²SCAN", "program": "our DFT code", "known_error": "In our tests on 74 crystals, 83 quadrupole couplings of various elements lay typically 10% from the measured ones, and within 25% four times in five, though small ones can be far off."}, "notes": ["The gradients are for atoms at rest. Vzz is the tensor's principal value of largest size. A coupling is the size of eQVzz/h, for the isotope's tabulated quadrupole moment Q (Stone, IAEA, INDC(NDS)-0833, 2021). A site's number counts its element's sites in the structure's order.", "The gradient at Pd is what is left of large parts that cancel. In our repeats of gradients over 0.3 × 10²¹ V/m² that passed our other checks, our DFT code's and VASP's sizes differed by over a quarter at 3 of 36 sites of Pd and 12 of 55 of Pt."], "caution": "Some of these results are doubtful; see the notes after them.", "values": {"sites": {"Ba1": {"Vzz_1e21_V_per_m2": -3.84, "asymmetry": 0.93, "isotope": "137Ba", "quadrupole_coupling_size_MHz": 21.9, "highest_NQR_line_MHz": 12.4}, "Ba2": {"Vzz_1e21_V_per_m2": -7.27, "asymmetry": 0.71, "isotope": "137Ba", "quadrupole_coupling_size_MHz": 41.5, "highest_NQR_line_MHz": 22.4}, "Pd": {"Vzz_1e21_V_per_m2": 13.9, "asymmetry": 0.66, "isotope": "105Pd", "quadrupole_coupling_size_MHz": 222, "highest_NQR_line_MHz": 62.2}, "Ga1": {"Vzz_1e21_V_per_m2": -8.3, "asymmetry": 0.45, "Vzz_axis": "along a", "isotope": "69Ga", "quadrupole_coupling_size_MHz": 34.3, "highest_NQR_line_MHz": 17.7}, "Ga2": {"Vzz_1e21_V_per_m2": 4.65, "asymmetry": 0.4, "Vzz_axis": "at 85° to its shortest bond (to Ga)", "isotope": "69Ga", "quadrupole_coupling_size_MHz": 19.2, "highest_NQR_line_MHz": 9.87}}}, "structure": {"cell": {"a": 4.882, "b": 11.914, "c": 14.321}, "sites": [["Ba", "4c", 0, 0.0552, 0.25], ["Ba", "8f", 0, 0.2298, 0.5988], ["Pd", "4a", 0, 0, 0], ["Ga", "4c", 0, 0.3542, 0.25], ["Ga", "8f", 0, 0.4732, 0.0836]], "relaxed_in": "r²SCAN", "starting_structure": "a calculated one from the Alexandria database"}, "ground_state": {"method": "r²SCAN", "program": "our DFT code", "energy_above_hull_meV_per_atom": 92, "magnetic_order": "none"}, "notes_on_the_results": {"notes": ["By Löwdin's projections, Ga1's p orbital along the axis of Vzz holds 0.86 electrons, and the two across it 0.69 each on average; Ga2's p orbital along the axis of Vzz holds 0.70 electrons, and the two across it 0.75 each on average. These counts move charge from anions to cations, so they compare only between sites with like neighbours, and to about 0.03 electron. In our tests an imbalance of under 0.2 electron followed the gradient poorly.", "At Ba1, Ba2 and Pd, a coarser mesh of k-points may change the gradient by up to a quarter, or by 0.04 × 10²¹ V/m² where it is small.", "Where the asymmetry is near 1, Vzz's sign and axis say little."]}, "run_times": {"this_property": ["Our DFT code, r²SCAN single point with electric field gradients, 2 runs (14 atoms): 22 s (240 k-points) and 31 s (480 k-points) on 16 vCPUs (Intel Xeon).", "Our DFT code, r²SCAN single point (14 atoms, 240 k-points): 40 s on 16 vCPUs (Intel Xeon).", "Together these used 25 vCPU-minutes."]}}